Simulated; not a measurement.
{"formula": "K2NiVSe4", "space_group": "Fddd", "property": "orbital make-up of the electronic states", "method": {"name": "r²SCAN+rVV10, with Löwdin's projections of the states", "program": "our DFT code", "known_error": "In our tests on 61 crystals, our DFT code and VASP agreed within 0.05 eV on a centre and 1 point on a share nine times in ten, but another choice of orbitals often changes a share by 10 to 60% of itself, and typically moves a centre by 0.1 eV, or by 0.3 for an early metal's d and 0.7 for a metal's p."}, "notes": ["Our DFT code projects the states on free atoms' orbitals, made orthogonal by Löwdin's method, and our own script averages over energy, so counts and shares are approximate.", "A shell's centre is the mean energy of the middle 80% of its filled states, over all its element's atoms, and its marks are the means around their 10% and 90% points. Its count includes its share of the bonds, so a formally empty shell has one too.", "Energies are from the valence-band top, and states are counted down to −12 eV, or −17 for K 3p, V 3d and Se 4p. A shell may have gaps between its marks, so its centre is a mean and needn't be a level. Weight in a distant band can pull a mark far out, and the centre too.", "The shares of the highest filled and the lowest empty state are means over any states that are degenerate with them. Those within 0.3 eV can differ, since a flatter band nearby can outweigh that state.", "The rest of the states lies in shells that aren't named, such as most elements' outer s, or in no orbital, as between the atoms. Most metals' empty p shells aren't projected on, so their neighbours' counts and shares take in part of that weight.", "These states are calculated without spin–orbit coupling, which would split Se 4p.", "The remaining notes are on the crystal's structure and ground state.", "r²SCAN's large moments can open a gap in a chalcogenide or pnictide of Fe, Co or Ni that is really a metal, as FeSe is, though a real gap may also be over twice as wide.", "r²SCAN+rVV10 can choose the wrong magnetic order, or give one to a crystal that really has none."], "values": {"filled_shells": {"K 3p": {"electrons_per_atom": 6.0, "centre_eV": -14.21, "lower_mark_eV": -14.3, "upper_mark_eV": -14.0}, "Ni 3d": {"electrons_per_atom": 8.7, "centre_eV": -2.0, "lower_mark_eV": -3.9, "upper_mark_eV": -0.4}, "V 3d": {"electrons_per_atom": 3.9, "centre_eV": -2.55, "lower_mark_eV": -5.3, "upper_mark_eV": -0.8}, "Se 4p": {"electrons_per_atom": 4.7, "centre_eV": -2.94, "lower_mark_eV": -4.4, "upper_mark_eV": -0.9}}, "shares_within_0.3_eV_of_the_valence_band_top_percent": {"Ni 3d": 50, "Se 4p": 40, "V 3d": 8, "the rest": 3}, "shares_within_0.3_eV_of_the_conduction_band_bottom_percent": {"Ni 3d": 49, "Se 4p": 32, "V 3d": 16, "the rest": 3}, "shares_of_the_highest_filled_state_percent": {"Se 4p": 52, "Ni 3d": 39, "V 3d": 6, "the rest": 3}, "shares_of_the_lowest_empty_state_percent": {"Ni 3d": 64, "V 3d": 18, "Se 4p": 15, "the rest": 3}}, "structure": {"origin_choice": 2, "cell": {"a": 5.508, "b": 13.255, "c": 23.218}, "sites": [["K", "16g", 0.125, 0.125, 0.3039], ["Ni", "8a", 0.125, 0.125, 0.125], ["V", "8b", 0.125, 0.125, 0.625], ["Se", "32h", 0.1195, 0.273, 0.8194]], "relaxed_in": "r²SCAN+rVV10", "starting_structure": "a calculated one from the Alexandria database"}, "ground_state": {"method": "r²SCAN+rVV10", "program": "our DFT code", "energy_above_hull_meV_per_atom": 5, "magnetic_order": "antiferromagnetic"}, "notes_on_the_results": {"notes": ["The highest energy at which K 3p holds most of the states is −14.11 eV, and the next band begins 0.30 eV above that."]}, "run_times": {"this_property": ["Our DFT code, r²SCAN+rVV10 single point with density of states (16 atoms, 6×6×6 k-mesh, 11×11×11 k-mesh for the density of states, spin-polarised): 8.3 min on 16 vCPUs (Intel Xeon)."]}}